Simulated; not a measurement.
{"formula": "La3MoO7", "space_group": "Pmn2_1", "property": "band gap", "method": {"name": "HSE06, without phonons or spin–orbit coupling", "program": "dft", "known_error": "In our one test on a magnet of a 4d or 5d metal HSE06's gap was about 2 eV wider than the measured one, and in 44 magnetic insulators of 3d metals it missed by 0.7 eV on average."}, "notes": ["The least direct gap is taken within one spin.", "An atomic sphere holds only a third to three quarters of a 4d or 5d ion's spin.", "Coordinates of k are in the reciprocal axes of the conventional cell.", "The remaining notes are on the crystal's structure and ground state.", "The gap in r²SCAN+U may be too narrow, but a U on Mo or W can also open a gap in a crystal that is really a metal.", "r²SCAN+U can choose the wrong magnetic order, or give one to a crystal that really has none.", "A U can give moments to a compound with one d electron that really has none, as it does the metal SrVO₃, and VO₂, whose ions really pair.", "With a U, an order of the d orbitals can distort a crystal far more than it really does."], "caution": "Some of these results are doubtful; see the notes after them.", "values": {"band_gap_eV": 1.6, "gap_type": "indirect, but nearly direct", "valence_top_at": "zone-boundary point k = (0, 0.5, 0)", "conduction_bottom_at": "Γ", "least_direct_gap_eV": 1.62, "least_direct_gap_at": "Γ", "sizes_of_the_largest_moments_within_atomic_spheres_μB": {"Mo": 0.52}}, "structure": {"cell": {"a": 11.149, "b": 7.716, "c": 7.625}, "sites": [["La", "2a", 0, 0.2414, 0], ["La", "2a", 0, 0.7419, 0.0624], ["La", "4b", 0.2216, 0.499, 0.7301], ["La", "4b", 0.2244, 0.9982, 0.3407], ["Mo", "2a", 0, 0.2534, 0.5319], ["Mo", "2a", 0, 0.7527, 0.5367], ["O", "2a", 0, 0.0043, 0.4631], ["O", "2a", 0, 0.5037, 0.6081], ["O", "4b", 0.12, 0.7139, 0.344], ["O", "4b", 0.1214, 0.2148, 0.7324], ["O", "4b", 0.1259, 0.7906, 0.7065], ["O", "4b", 0.1311, 0.4956, 0.0109], ["O", "4b", 0.1316, 0.9974, 0.0641], ["O", "4b", 0.1336, 0.2922, 0.3842]], "relaxed_in": "r²SCAN+U (U = 2.7 eV on Mo)", "starting_structure": "a calculated one from the Materials Project"}, "ground_state": {"method": "r²SCAN+U", "program": "dft", "energy_above_hull_meV_per_atom": 6, "band_gap_eV": 1.25, "magnetic_order": "ferromagnetic", "kind_of_order_is_decided_in_this_method": false}, "notes_on_the_results": {"notes": ["Both edges belong to the majority spin.", "HSE06 can hold up moments and open a false gap in a compound of a 4d or 5d metal that is really a metal, as many ruthenates and molybdates are.", "The remaining notes are on the crystal's structure and ground state.", "The crystal's relaxation began in space group Pnma with 44 atoms in the primitive cell, and didn't keep that symmetry.", "The crystal lies 6 meV per atom above another structure of this formula, one from the Materials Project in space group P2_12_12_1.", "The magnetic order is undecided, since the lowest states are too close to rank with confidence.", "The gap depends on the order: in r²SCAN+U and on the same k-points, another state, with opposed spins and no net moment, has a gap that is 0.10 eV wider."]}, "run_times": {"this_property": ["HSE06 single point with band energies, 2 runs (44 atoms, 18 k-points, bands at 2 k-points, spin-polarised): 11 to 13 min each on 32 vCPUs (AMD EPYC).", "PBEsol+U single point, 2 runs (44 atoms, 4 k-points, spin-polarised): 79 to 80 s each on 4 vCPUs (Intel Xeon).", "PBEsol+U search for the lowest filling of the orbitals (44 atoms, 4 k-points, spin-polarised, light settings): 14 min on 4 vCPUs (Intel Xeon).", "Together these used 14 vCPU-hours."]}}